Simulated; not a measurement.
{"formula": "FePd4Ag2", "space_group": "R-3m", "property": "relaxed structure and formation energy", "method": {"name": "r²SCAN", "program": "dft", "known_error": "On magnetic metals in our tests, it missed measured formation enthalpies by 0.08 eV per atom and volumes by 2% on average. Its competing phases and elements may have used any of our builds. Put on one zero, their energies agreed within 0.13 meV per atom in nine of ten, but about one magnetic run in fifty ended in another state."}, "notes": ["A learned potential took the relaxation's first steps, and DFT finished it. No distortion of lower symmetry was looked for, except any that an order of spins or orbitals brings, so the crystal may be unstable against one.", "The hull is built from a list of measured and predicted phases of these elements, in the same method. Most of those were relaxed by a learned potential and then loosely by DFT, which in a few left the potential's cell as it was.", "In our tests the cohesive energies of 22 transition metals missed by 0.4 eV per atom on average, and a compound carries its elements' errors in proportion.", "The states at the Fermi level are averaged over about 0.1 eV.", "A label such as Pd1 counts that element's sites, in the structure's order.", "The formation energy is relative to ferromagnetic bcc Fe, fcc Pd (ferromagnetic in r²SCAN, unlike the real metal; the moments lower that metal by about 10 meV per Pd atom) and fcc Ag.", "Our list of phases has no other structure of this formula, so none was compared.", "r²SCAN puts the magnetic metals Cr, Fe and Co too low in energy beside many of their compounds, so one that has been made can seem unstable, most of all where that element is among its competing phases. In our tests, the formation energies of CoSb, Co₂P, Zr₂Co, HfCo₂, FeGe, FeSi and Cr₃Si lay about 0.1 to 0.2 eV per atom above measured ones, but those of Pt's alloys with Cr or Fe (CrPt₃, FePt, FePt₃ and Fe₃Pt) lay about as far below.", "r²SCAN can give a metal moments that are too large, or that the real one lacks, and can choose the wrong order."], "caution": "Some of these results are doubtful; see the notes after them.", "values": {"formation_energy_eV_per_atom": -0.063, "energy_above_hull_meV_per_atom": 63, "cohesive_energy_eV_per_atom": 3.89, "band_gap_eV": 0.0, "states_at_fermi_level_per_eV_per_atom": 0.61, "unenhanced_sommerfeld_coefficient_mJ_per_K2_per_mol_of_atoms": 1.43, "density_g_per_cm3": 10.87, "volume_Å3_per_atom": 15.21, "magnetic_order": "antiferromagnetic", "kind_of_order_is_decided_in_this_method": false, "net_moment_μB_per_formula_unit": 0.0, "dimensions_of_bonding": 3, "is_polar": false, "nearest_neighbours_Å": {"Fe–Pd": 2.61, "Ag–Ag": 2.79, "Pd–Pd": 2.79}, "neighbours": {"Fe": "6 Pd at 2.61 Å and 6 Fe at 2.79 Å [cuboctahedron]", "Pd1": "9 Pd at 2.79 Å and 3 Ag at 2.82 Å [cuboctahedron]", "Pd2": "3 Fe at 2.61 Å, 6 Pd at 2.79 Å and 3 Ag at 2.88 Å [cuboctahedron]", "Ag": "6 Ag at 2.79 Å and 6 Pd (3 at 2.82 and 3 at 2.88 Å) [cuboctahedron]"}, "lowest_mixture_of_other_formulas": [{"formula": "Fe2Pd7", "space_group": "Fmmm", "share_of_atoms": 0.571, "formation_energy_eV_per_atom": -0.157, "structure_is_by_analogy": true}, {"formula": "PdAg3", "space_group": "P4/mmm", "share_of_atoms": 0.381, "formation_energy_eV_per_atom": -0.075, "structure_is_by_analogy": true}, {"formula": "FePd2", "space_group": "I4/mmm", "share_of_atoms": 0.048, "formation_energy_eV_per_atom": -0.161, "structure_is_from": "Alexandria"}], "energy_above_that_mixture_meV_per_atom": 63}, "structure": {"cell": {"a": 2.791, "c": 47.351}, "sites": [["Fe", "3a", 0, 0, 0], ["Pd", "6c", 0, 0, 0.1426], ["Pd", "6c", 0, 0, 0.29], ["Ag", "6c", 0, 0, 0.427]], "relaxed_in": "r²SCAN", "before_relaxation": {"source": "a calculated one from the Alexandria database", "space_group": "R-3m", "cell": {"a": 2.82, "c": 47.693}, "sites": [["Fe", "3a", 0, 0, 0], ["Pd", "6c", 0, 0, 0.1426], ["Pd", "6c", 0, 0, 0.2902], ["Ag", "6c", 0, 0, 0.4268]]}}, "notes_on_the_results": {"notes": ["The magnetic order is undecided, since the lowest states are too close to rank with confidence."]}, "run_times": {"relaxation_and_ground_state": ["The learned potential PET-OMat, first guess at the structure, which DFT may not use (7 atoms): 10 s on 4 vCPUs (AMD EPYC).", "r²SCAN single point, 6 runs: from 8 s (7 atoms, 392 k-points, light settings) to 23 s (7 atoms, 784 k-points, spin-polarised, light settings) on 4 vCPUs (AMD EPYC), summing to 95 s.", "r²SCAN single point, 6 runs (spin-polarised): from 11 s (7 atoms, 1,600 k-points, light settings) to 2.0 min (28 atoms, 400 k-points, light settings) on 16 vCPUs (AMD EPYC), summing to 5.1 min.", "r²SCAN relaxation, 3 runs (spin-polarised): from 11 s (7 atoms, 338 k-points, 5 steps) to 38 s (14 atoms, 529 k-points, 4 steps) on 16 vCPUs (AMD EPYC), summing to 71 s.", "r²SCAN single point, 3 runs (14 atoms, spin-polarised): from 24 s (196 k-points, light settings) to 58 s (480 k-points) on 16 vCPUs, summing to 1.8 min.", "r²SCAN relaxation (14 atoms, 196 k-points, spin-polarised, 7 steps): 2.7 min on 16 vCPUs (AMD EPYC).", "r²SCAN single point with band energies (14 atoms, 529 k-points, bands at 118 k-points, spin-polarised): 44 s on 16 vCPUs (AMD EPYC).", "Together these used 3.2 vCPU-hours."]}}